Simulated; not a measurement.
{"formula": "La6AuZn2", "space_group": "Fmmm", "property": "electric field gradients and quadrupole couplings", "method": {"name": "r²SCAN", "program": "dft", "known_error": "These runs use the DFT code's usual PAW data, as the ground state did."}, "notes": ["The gradients are for atoms at rest. Vzz is the tensor's principal value of largest size. A coupling is the size of eQVzz/h, for the isotope's tabulated quadrupole moment Q (Stone, IAEA, INDC(NDS)-0833, 2021). A site's number counts its element's sites in the structure's order.", "Spin–orbit coupling is left out, which can move the gradients at and beside Au. In our tests it moved some heavy elements' by next to nothing, and Bi's in Bi₂Se₃ by over half.", "The gradients are those of the magnetic state, whose order, uneven filling of the orbitals or slight distortion can give a site a gradient or an asymmetry that the structure's symmetry forbids. Where it makes a site's atoms differ, the largest is given. An NQR line leaves out the hyperfine field of that order, which would split it.", "The remaining notes are on the crystal's structure and ground state.", "r²SCAN can give a metal moments that are too large, or that the real one lacks, and can choose the wrong order."], "caution": "Some of these results are doubtful; see the notes after them.", "values": {"sites": {"La1": {"Vzz_1e21_V_per_m2": 5.06, "asymmetry": 0.7, "isotope": "139La", "quadrupole_coupling_size_MHz": 25.2, "highest_NQR_line_MHz": 5.12}, "La2": {"Vzz_1e21_V_per_m2": 4.11, "asymmetry": 0.41, "isotope": "139La", "quadrupole_coupling_size_MHz": 20.5, "highest_NQR_line_MHz": 4.31}, "Au": {"Vzz_1e21_V_per_m2": -6.25, "asymmetry": 0.77, "Vzz_axis": "along b", "isotope": "197Au", "quadrupole_coupling_size_MHz": 82.6, "highest_NQR_line_MHz": 45.2}, "Zn": {"Vzz_1e21_V_per_m2": -1.89, "asymmetry": 0.17, "isotope": "67Zn", "quadrupole_coupling_size_MHz": 5.59, "highest_NQR_line_MHz": 1.67}}}, "structure": {"cell": {"a": 5.408, "b": 12.645, "c": 16.215}, "sites": [["La", "8h", 0, 0.3609, 0], ["La", "16m", 0, 0.1422, 0.1653], ["Au", "4a", 0, 0, 0], ["Zn", "8i", 0, 0, 0.328]], "relaxed_in": "r²SCAN", "starting_structure": "a calculated one from the Alexandria database"}, "ground_state": {"method": "r²SCAN", "program": "dft", "energy_above_hull_meV_per_atom": 28, "magnetic_order": "ferromagnetic", "kind_of_order_is_decided_in_this_method": false}, "notes_on_the_results": {"notes": ["By Löwdin's projections in the DFT code, Au's d orbitals hold 9.57 electrons, and dxy + dx²−y² − (dxz + dyz)/2 − dz² is −0.01, with z along the axis of Vzz. These counts move charge from anions to cations, so they compare only between sites with like neighbours, and to about 0.03 electron. A positive imbalance makes Vzz more positive, but uneven p orbitals, which aren't counted, often outweigh it.", "The gradient at Au is less sure than the known error says. Those of linear gold(I) were 11 to 38% too small, and those of square-planar gold(III) up to 1.9 mm/s off, most of all where the measured one is near zero.", "At La1, La2 and Zn, a coarser mesh of k-points may change the gradient by up to a quarter, or by 0.04 × 10²¹ V/m² where it is small.", "The remaining notes are on the crystal's structure and ground state.", "The magnetic order is undecided, since the lowest states are too close to rank with confidence."]}, "run_times": {"this_property": ["r²SCAN single point with electric field gradients (9 atoms, 1,536 k-points, spin-polarised): 1.8 min on 16 vCPUs (Intel Xeon).", "r²SCAN single point with electric field gradients on a coarser k-mesh as a check (9 atoms, 768 k-points, spin-polarised): 2.7 min on 16 vCPUs (Intel Xeon).", "r²SCAN single point (9 atoms, 324 k-points, spin-polarised): 52 s on 16 vCPUs (AMD EPYC).", "Together these used 85 vCPU-minutes."]}}